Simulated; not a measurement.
{"material": "amorphous Co₆₂B₂₂Zr₁₆", "nominal_atomic_percent": {"B": 22.0, "Co": 62.0, "Zr": 16.0}, "how_its_cells_were_made": "The learned potential PET-OMat-S 1.0 cooled 4 melts of about 100 atoms (starting temperature 3000 to 3300 K) at 83 to 91 K/ps, with its pressure corrected to DFT's, to 45% of their starting temperature, and then to 300 K in a few ps. VASP, in r²SCAN at one k-point, with collinear spin from a ferromagnetic start, then relaxed each glass's atoms and volume at 0 K. So fast a quench leaves more disorder than a real glass has, and the composition may really crystallise or unmix.", "cell": "Number 2 of 4. One cell's values scatter about the glass's.", "atoms_in_the_cell": {"B": 22, "Co": 62, "Zr": 16}, "structure": {"method": "A learned potential's quench, relaxed in r²SCAN by VASP.", "cubic_cell_side_angstrom": 10.449, "positions_angstrom": {"B": [[4.85, 9.91, 7.21], [3.11, 4.06, 3.24], [0.11, 2.64, 5.81], [2.45, 0.76, 4.69], [9.68, 1.48, 9.59], [7.79, 6.58, 7.21], [3.27, 3.68, 9.71], [4.5, 7.1, 2.06], [5.69, 9.92, 0.97], [2.74, 5.07, 8.58], [1.43, 6.9, 1.21], [1.59, 8.12, 6.09], [2.33, 4.6, 6.8], [5.15, 2.2, 1.42], [0.06, 4.22, 0.71], [9.53, 3.96, 5.33], [4.09, 9.33, 0.32], [9.98, 4.76, 3.84], [2.56, 6.66, 9.22], [8.86, 4.57, 0.15], [7.46, 9.33, 8.74], [1.86, 1.06, 7.84]], "Co": [[2.29, 8.12, 2.65], [10.23, 3.65, 9.33], [4.47, 7.01, 8.42], [4.25, 0.84, 0.35], [3.17, 7.53, 0.44], [3.09, 0.1, 6.49], [2.0, 3.19, 8.36], [4.19, 5.92, 6.23], [5.53, 9.56, 9.28], [2.6, 9.19, 4.64], [6.68, 0.41, 7.38], [6.19, 5.5, 7.65], [2.9, 5.83, 2.27], [0.4, 8.43, 4.15], [4.88, 2.84, 3.32], [8.7, 1.95, 6.13], [1.19, 4.13, 2.32], [0.55, 6.36, 3.03], [8.45, 8.39, 7.23], [5.52, 7.9, 0.56], [7.99, 4.86, 4.17], [7.27, 2.72, 4.63], [3.51, 3.38, 1.34], [7.59, 6.12, 0.51], [3.81, 8.13, 6.29], [9.89, 6.57, 0.8], [0.96, 7.75, 9.83], [0.19, 8.61, 1.59], [6.96, 7.29, 9.1], [7.19, 4.25, 9.39], [5.24, 9.53, 5.11], [1.21, 4.27, 4.75], [8.96, 0.18, 8.01], [2.26, 2.31, 3.58], [6.08, 8.35, 7.19], [1.18, 0.02, 2.94], [0.23, 8.48, 7.56], [9.32, 9.86, 3.12], [4.29, 4.07, 7.71], [2.06, 2.3, 6.12], [4.26, 7.57, 3.94], [2.02, 9.83, 0.66], [2.28, 6.53, 4.82], [8.07, 4.54, 6.68], [9.03, 2.61, 0.73], [0.62, 10.42, 9.18], [9.78, 0.35, 0.96], [4.82, 5.25, 3.53], [1.85, 5.17, 0.05], [9.33, 8.84, 9.54], [8.41, 2.55, 8.35], [0.14, 1.92, 7.76], [6.35, 2.9, 7.47], [5.82, 4.24, 5.5], [3.52, 3.96, 5.21], [6.46, 6.55, 2.46], [5.3, 3.1, 10.07], [0.32, 4.28, 7.05], [8.68, 7.28, 3.13], [9.22, 4.87, 2.1], [1.85, 6.52, 7.36], [6.15, 8.9, 2.98]], "Zr": [[2.8, 9.1, 8.56], [4.91, 1.63, 5.47], [7.85, 9.91, 5.21], [9.84, 2.26, 3.31], [9.63, 6.08, 8.73], [7.08, 1.16, 10.04], [4.16, 1.54, 8.46], [7.88, 8.76, 1.03], [3.86, 0.14, 2.73], [6.94, 0.92, 2.68], [0.4, 0.07, 5.89], [9.92, 6.51, 5.67], [6.59, 6.86, 5.1], [6.87, 3.87, 1.91], [1.52, 2.07, 0.36], [4.76, 5.5, 0.03]]}}, "density": {"method": "The volume that VASP's r²SCAN gave after the learned potential's quench.", "known_error": "Against 31 measured amorphous metals it was 3% high on average, and its root-mean-square error in a change was 9%.", "g_per_cm3": 7.79}}